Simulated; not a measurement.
{"formula": "Mg8B5N10I", "space_group": "Imma", "property": "point defect", "of": {"defect": "I on N's site", "site": ["N", "16j", 0.1431, 0.1152, 0.0972]}, "method": {"name": "r²SCAN supercell at one k-point, searched from several starting structures in PBEsol, corrected for its size, and set against HSE06's band edges", "program": "VASP 6.6.1, with our DFT code for the band edges and the permittivity, and pydefect 0.10.1 for the correction"}, "notes": ["The remaining notes are on the crystal's structure and ground state.", "The gap in r²SCAN is typically 20 to 30% too narrow, by our tests."], "caution": "Some of these results are doubtful; see the notes after them.", "structure": {"cell": {"a": 9.347, "b": 13.526, "c": 11.18}, "sites": [["Mg", "8f", 0.2487, 0, 0], ["Mg", "8g", 0.25, 0.0657, 0.25], ["Mg", "8g", 0.25, 0.6452, 0.25], ["Mg", "8i", 0.2039, 0.25, 0.0252], ["B", "4e", 0, 0.25, 0.8463], ["B", "8h", 0, 0.0443, 0.6481], ["B", "8h", 0, 0.1138, 0.0994], ["N", "8i", 0.1425, 0.25, 0.8492], ["N", "16j", 0.1424, 0.0432, 0.65], ["N", "16j", 0.1431, 0.1152, 0.0972], ["I", "4e", 0, 0.25, 0.4031]], "relaxed_in": "r²SCAN", "starting_structure": "a measured one from the Crystallography Open Database"}, "values": {"host_band_gap_eV": 3.93, "stable_charges": [2, 0], "further_charges_may_be_stable": true, "transition_levels": [{"charges": "+2/0", "above_valence_band_eV": 1.09, "below_conduction_band_eV": 2.84}], "formation_energy_with_fermi_level_at_valence_band_top_eV": {"+2": 0.9, "+1": 2.2, "0": 3.08}, "formation_energy_with_fermi_level_in_mid_gap_eV": 3.08, "growth_for_these_energies": {"favours_the_defect": "most", "chemical_potentials_from_elements_at_0_K_eV": {"I": -1.84, "N": -2.31}, "in_equilibrium_with": ["the phases into which the crystal would decompose, in its place", "elemental Mg", "solid MgI₂ from the Materials Project", "solid Mg₃N₂ from the Materials Project"]}, "opposite_growth": {"chemical_potentials_from_elements_at_0_K_eV": {"I": -1.42, "N": -1.03}, "in_equilibrium_with": ["the phases into which the crystal would decompose, in its place", "N₂ gas at 1000 K and 1 bar", "solid MgI₂ from the Materials Project", "solid Mg₃N₂ from the Materials Project"], "adds_to_formation_energy_eV": 0.85}, "capture_of_a_carrier": {"charge_before": 2, "captures": "electron", "zero_phonon_line_eV": 2.63, "relaxation_energy_eV": 1.96, "mean_phonon_energy_meV": 49, "huang_rhys_factor": null, "classical_barrier_to_nonradiative_capture_eV": 0.06, "emission_peak_if_radiative_eV": null, "emission_width_at_300_K_eV": null}}, "ground_state": {"method": "r²SCAN", "program": "our DFT code", "energy_above_hull_meV_per_atom": 13, "magnetic_order": "none"}, "notes_on_the_results": {"notes": ["Charges from +2 to 0 were calculated, in a supercell of 96 atoms whose images lie 9.9 Å apart. There, at one mean-value k-point, away from Γ, VASP relaxed 15 defect structures with PBEsol, and then, with r²SCAN, the best at each charge that the defect held. A relaxation stops, often at its first step in the second functional, once it is predicted to gain under 4 meV more in the first or 8 meV in the second, and that gain is counted. One that runs out of steps may have up to 50 meV left. The size correction (after Kumagai and Oba) uses a static permittivity of 5.2 to 7.2 by axis. Of three sites it is on the one that is lowest at a charge of +2, by 0.25 and 0.87 eV in PBEsol. Its other charges were started only there, and on another site its levels may differ.", "Aligned by the mean electrostatic potential, HSE06's valence-band top lies 0.57 eV below r²SCAN's, and its conduction-band bottom 0.19 eV above r²SCAN's, whose gap is 3.17 eV with the supercell's settings. These values leave out spin–orbit coupling, which hardly changes the ground state's gap. Unless it is said below, a deep level stays put while those edges move, so its depth changes by that edge's shift.", "The level (+2/0) takes more than one electron at once (negative U), and there the charge +1 lies 0.22 eV higher.", "At a charge of +2, it has 1 B at 2.04 Å and 2 Mg at 2.66 to 2.97 Å, where N had 1 B at 1.34 Å and 2 Mg at 2.08 Å, and lies 0.6 Å off the site, and one Mg atom has moved 1.4 Å away from the defect's site. At a charge of 0, it has 3 Mg at 2.65 to 3.03 Å, 2 B at 3.08 to 3.12 Å and 1 N at 3.10 Å, where N had 1 B at 1.34 Å and 2 Mg at 2.08 Å, and lies 2.0 Å off the site, and one I atom has moved 1.2 Å away from the defect's site.", "These energies put the crystal 13 meV per atom above its competing phases of other formulas, which is within the functional's error, so it is taken as level with them, which narrows the chemical potentials' range or fixes them.", "At a charge of +2 the defect can capture an electron from the conduction-band bottom, which frees 2.63 eV. The atoms then move, by 14.2 amu^½ Å in mass-weighted distance, and give 1.96 eV to phonons, so the emission peaks at 0.67 eV. Of that relaxation, 0.23 eV is the correction for the cell's size, mostly for the ions' polarisation beyond it. The motion and its forces are only those within the cell. By the forces that set off that motion, the phonons' mean energy is 49 meV, and so the Huang–Rhys factor is 40. That makes the band 0.73 eV wide at half its height in the cold, and 0.85 eV at 300 K. The two states' parabolas cross 0.06 eV up, which is the classical barrier to capture without light. Any error in HSE06's gap passes into these energies. This capture is at the level (+2/+1), 1.30 eV above the valence-band top and 2.63 eV below the conduction-band bottom. That isn't among the levels above, since the state at a charge of +1 misses being stable by 0.22 eV where it comes nearest. In that state, with one unpaired electron and 78% of the atoms' spin on one B and one I, it has 1 B at 2.31 Å and 2 Mg at 2.61 to 2.97 Å, where N had 1 B at 1.34 Å and 2 Mg at 2.08 Å, and lies 1.4 Å off the site, and one Mg atom has moved 1.3 Å away from the defect's site. Stiff modes rule the phonons' mean energy, and far softer ones the atoms' motion, so that Huang–Rhys factor can't be trusted. By these energies so much of what the capture frees goes to phonons that it would hardly give light, so its peak and width are only for information. In our tests in GaN, this method's emission peaks were 0.15 to 0.9 eV too low.", "No run was made at a negative charge, since the search stops where PBEsol shows no level of the defect's own for more electrons, so such a state isn't ruled out.", "I₂ and N₂ are taken as no richer than at 1000 K and 1 bar, and all else is at 0 K. The supercell's shape and volume were held, and the strain around this I reaches its images, so the formation energies may be too high or too low.", "The size correction reaches 1.5 eV, so the energy at a charge of +2 is less sure. At a charge of 0 it has moved so far that it is really an interstitial beside a vacancy. Only the nearest neighbours are listed, so longer bonds may be left out. HSE06 often makes so wide a gap too narrow, by a few tenths of an eV or, in the widest, by over 2 eV, so levels may lie further from one edge or both than is given, and one just inside the true gap may be missed. The edges' error also passes into the formation energies of charged states, and of those with a shallow or localised carrier."], "on_the_method": {"known_error": "This sort of defect wasn't checked systematically, but donors' levels deeper than 0.1 eV were 0.4 eV from measured ones on average, and anion vacancies' 0.6 eV; formation energies were 0.5 eV off for Schottky and Frenkel pairs, nearly all in halides, and a like calculation of neutral oxygen vacancies was 0.8 eV off."}}, "run_times": {"this_property": ["Our DFT code, HSE06 single point (48 atoms, 2×2×2 k-mesh): 2.1 min on 16 vCPUs (Intel Xeon).", "Our DFT code, r²SCAN single point with band energies (48 atoms, 3×3×3 k-mesh, bands at 4 k-points): 8 s on 16 vCPUs (AMD EPYC).", "Our DFT code, r²SCAN DFPT Γ-point phonons, permittivity and Born charges with their ground state (48 atoms, 16 k-points, further k-points of its own for the field's response): 1.8 min on 16 vCPUs (AMD EPYC).", "pydefect, finite-size charge corrections, 13 runs: 2 to 3 s each on 4 vCPUs, summing to 32 s.", "Its runs, timed or not, include those on the perfect crystal, and any on an element, but not those behind its hull of competing phases."]}}